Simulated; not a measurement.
{"formula": "ScTaO4", "space_group": "P2/c", "property": "a calculation that gave no result", "of": {"calculation": "a search for hops in a learned potential", "settings": {"ion": "Sc", "by": "vacancy"}}, "method": {"name": "a search for hops in a learned potential, for the crystal as relaxed in r²SCAN", "program": "UPET 0.3.1, and the DFT code"}, "notes": ["The remaining notes are on the crystal's structure and ground state.", "In a wide-gap oxide of Ti, V, Nb, Ta, Mo or W, the gap in r²SCAN is typically 0 to 15% below the measured edge of absorption, by our tests."], "caution": "The crystal's structure or ground state is in some doubt; see the notes after the results.", "structure": {"cell": {"a": 4.807, "b": 5.69, "c": 5.11, "beta": 91.42}, "sites": [["Sc", "2e", 0, 0.1771, 0.25], ["Ta", "2f", 0.5, 0.6778, 0.25], ["O", "4g", 0.2358, 0.1159, 0.5944], ["O", "4g", 0.2824, 0.3932, 0.0646]], "relaxed_in": "r²SCAN", "starting_structure": "a calculated one from the Materials Project"}, "ground_state": {"method": "r²SCAN", "program": "dft", "energy_above_hull_meV_per_atom": 0, "magnetic_order": "none"}, "notes_on_the_results": {"notes": ["No barrier is given for Sc by vacancies in all three directions, since in the learned potential PET-MAD the defect relaxes in ways that differ by 1.01 eV on like sites. So DFT had no sound path to calculate. The search ran in the learned potential PET-MAD, in a supercell of 48 atoms that repeats every 9.0 Å, with the crystal's lattice held. The vacancy and its saddles were then relaxed again in a cell of 288 atoms (15.3 Å), whose energies are given. The potential has no notion of charge. Energies are counted from the vacancy's lowest form. The lowest hops are one of 3.25 Å in the bc plane, with its saddle at 1.55 eV in the smaller cell; one of 4.81 Å along a, at 3.48 eV in the smaller cell; one of 4.48 Å in the bc plane, at 4.04 eV in the smaller cell. A saddle that is given only for the smaller cell couldn't be followed into the larger. Of 7 candidate hops, 3 were followed to a saddle. As the potential relaxes them, without DFT, the hops that it followed to a saddle cross the crystal in all three directions at 4.04 eV, which fails a check and may be far off. That figure doesn't count as a value. Every barrier, place, length and energy here, but the perfect crystal's, comes from structures that the learned potential relaxed and DFT didn't. The potential's own figures are also in doubt, since the top of a hop that may decide the barrier changes from 1.55 to 0.00 eV between supercells of 48 and 288 atoms. So large a fall of the potential's barrier probably isn't an effect of the cell's size. In 16 of 18 such falls that we tested, the saddle had slid off as it was relaxed again in the larger cell. Within one search, any second potential only recalculates the energies, with no atom moved, and its figures aren't given here.", "The remaining notes are on the crystal's structure and ground state.", "Learned potentials relaxed some other structures of this formula and put them higher, and DFT didn't calculate them, so one may still be lower."]}, "run_times": {"this_calculation": ["The learned potential PET-MAD, relaxations and nudged elastic bands for a vacancy's hops (47 atoms, at least 3 paths, minima and saddles relaxed again with 287 atoms): 8.5 min on 16 vCPUs (AMD EPYC)."]}}